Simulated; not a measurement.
{"formula": "MgNi3B", "space_group": "Pm-3m", "property": "optical response and colour of a metal", "method": {"name": "r²SCAN", "program": "dft", "known_error": "In our tests on 21 metals, its reflectance near 633 nm missed the measured one by 4 percentage points in the median, but by 19 to 28 in copper, TiN and AuAl₂, and in an earlier test by 38 in VN."}, "notes": ["The spectrum is that of independent particles, without local fields or spin–orbit coupling. The free electrons' damping isn't calculated, but taken as 0.1 eV. The transitions between bands are smeared by 0.1 eV, and their lifetimes, which would smooth peaks and dips, are left out.", "A reflectance is a flat surface's at normal incidence, and the colour is that of its mirror reflection in daylight. They and ε are means over polarisations. The film is free-standing and has that mean ε, and the sunlight is AM1.5G. The sphere is far smaller than the wavelength, and a value for a range is a mean over photon energy. The dip is the lowest clear local minimum from 390 to 750 nm, and its place is only rough.", "These are the figures of the magnetic order that is given, and can change much with that order. The plasma energy and colour can be far off if the moments are false.", "The lowest plasmon is taken as the first energy at which ε₁ rises through zero with an ε₂ under 2, or under 5 if that zero is sharp. The strongest peak of energy loss can lie far higher. Over 8 eV ε₁ often grazes zero, so the plasmon can be many eV wide, and another zero could have counted. Its energy hasn't been tested against measurement."], "caution": "The crystal's structure or ground state is in some doubt; see the notes after the results.", "structure": {"cell": {"a": 3.827}, "sites": [["Mg", "1a", 0, 0, 0], ["Ni", "3c", 0, 0.5, 0.5], ["B", "1b", 0.5, 0.5, 0.5]], "relaxed_in": "r²SCAN", "starting_structure": "a calculated one from the Open Quantum Materials Database"}, "values": {"unscreened_plasma_energy_of_free_electrons_eV": 3.85, "lowest_plasmon_eV": 16.24, "interband_onset_eV": null, "reflectance_percent": {"450 nm": 44, "550 nm": 55, "633 nm": 62, "650 nm": 63}, "permittivity_at_633_nm": {"ε1": -8.2, "ε2": 16}, "dip_in_reflectance": {"wavelength_nm": 430, "reflectance_percent": 41}, "interband_ε2": {"0.5 eV": 41, "0.75 eV": 41, "1 eV": 35, "1.25 eV": 33, "1.5 eV": 24, "2 eV": 15, "3 eV": 11, "5 eV": 4.4}, "plasmonic_quality_−ε1/ε2_at_633_nm": 0.5, "colour_CIELAB": {"L*": 79, "a*": 2, "b*": 11, "C*": 12}, "sunlight_absorbed_by_an_opaque_piece_percent": 41, "daylight_through_a_10_nm_film_percent": 33, "absorption_of_a_small_sphere_in_water_um2_per_um3": {"400 to 700 nm": 22, "700 to 1350 nm": 5.2}, "mean_interband_ε2_from_800_to_2500_nm": 35}, "ground_state": {"method": "r²SCAN", "program": "dft", "energy_above_hull_meV_per_atom": 74, "magnetic_order": "ferromagnetic", "kind_of_order_is_decided_in_this_method": false}, "notes_on_the_results": {"notes": ["The mean ε₁ first rises through zero at 2.88 eV, but with an ε₂ of 9.5 that is too damped to count as a plasmon. The lowest zero that is sharp, or has little loss, is the plasmon at 16.24 eV.", "Up to 8 eV, the mean ε₂ of the transitions between bands has local peaks of 5.5 at 5.7 eV and 5.6 at 6.9 eV. It is already over 1 at 0.3 eV, the lowest energy that is looked at, so no onset is given. A clear window, in which it stays under 1 just above the plasmon, is looked for only where the plasmon lies under 5 eV.", "Between 0.5 and 5 eV, a small sphere of it in water absorbs with its most prominent peak at 4.48 eV, where its cross-section for each volume is 86 μm² per μm³ and ε is −1.4 + 4.5i. The sphere's plasmon needs ε₁ near −3.5 and a small ε₂.", "The remaining notes are on the crystal's structure and ground state.", "The crystal's relaxation began in space group R3m with 5 atoms in the primitive cell, and ended within 0.03 Å of the higher symmetry of space group Pm-3m.", "The magnetic order is undecided, since the lowest states are too close to rank with confidence. DFT often gives a metal weak moments that the real one lacks, so this one's may not be real."]}, "run_times": {"this_property": ["r²SCAN single point with independent-particle optics (5 atoms, 1,458 k-points, 70 bands, k·p interpolation between the k-points, spin-polarised): 2.5 min on 4 vCPUs (Intel Xeon)."]}}